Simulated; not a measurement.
{"formula": "Ca2Ru2O7", "space_group": "Fd-3m", "property": "a calculation that gave no result", "of": {"calculation": "spin-polarised G₀W₀", "settings": {"start": "HSE06"}}, "method": {"name": "spin-polarised G₀W₀, for the crystal as relaxed in r²SCAN", "program": "VASP 6.6.1"}, "notes": ["The remaining notes are on the crystal's structure and ground state.", "A real form can lie above another if it is made at high pressure or temperature. DFT can also misrank two forms, as r²SCAN puts rutile above anatase, and hcp Co above bcc.", "r²SCAN can choose the wrong magnetic order, or give one to a crystal that really has none."], "caution": "The crystal's structure or ground state is in some doubt; see the notes after the results.", "structure": {"origin_choice": 2, "cell": {"a": 10.196}, "sites": [["Ca", "16c", 0, 0, 0], ["Ru", "16d", 0.5, 0.5, 0.5], ["O", "8a", 0.125, 0.125, 0.125], ["O", "48f", 0.4311, 0.125, 0.125]], "relaxed_in": "r²SCAN", "starting_structure": "a calculated one from the Materials Project"}, "ground_state": {"method": "r²SCAN", "program": "our DFT code", "energy_above_hull_meV_per_atom": 9, "magnetic_order": "antiferromagnetic"}, "notes_on_the_results": {"notes": ["In so large a cell the basis's effect is found with parallel spins, and with those r²SCAN+U left no gap.", "The remaining notes are on the crystal's structure and ground state.", "The crystal lies 9 meV per atom above another structure of this formula, one built by analogy with a form of Ca₂Os₂O₇, in space group Ima2.", "In its magnetic order, a distortion shifts atoms by up to 0.05 Å, which is averaged out in the structure that is given.", "Without a U, the gap in r²SCAN of a compound with moments on an open d shell can be several times too narrow.", "The ground state leaves out spin–orbit coupling, which is strong on Ru, and can change or remove the moments, and with them the order and any gap."]}, "run_times": {"this_calculation": ["VASP, ground state for G₀W₀, unfinished (22 atoms, 1 k-point): 5.2 min on 16 vCPUs (AMD EPYC)."]}}